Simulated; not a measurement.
{"material": "amorphous La₀.₈Hf₀.₂O₀.₉₇N₀.₄₂ on 4H-SiC", "family": "amorphous insulators on GaN and silicon carbide", "design": {"channel": "4H-SiC", "host": "La", "guest": "Hf", "share": 0.2, "nitrogen": 0.3}, "what": "one cell of amorphous La₀.₈Hf₀.₂O₀.₉₇N₀.₄₂", "formula": "Hf8La32N16O40", "method": "Quenched from the melt with the learned potential PET-MAD, which also gave the vibrations, and relaxed with its cell in r²SCAN (our DFT code). The gap with vibrations is from one snapshot, so its difference from the gap at rest is noisy. A gap is at Γ. It passes over one filled level for every 20 anions, and up to as many empty ones that are spread over fewer than ten atoms. The optical permittivity is from r²SCAN in VASP.", "check_against_measurements": {"summary": "Barriers for holes were compared with 18 photoemission values from three groups, mostly of simple oxides on GaN. A change of insulator within one group's values was 0.63 eV off, against 1.03 eV for predicting no change, but among the metal oxides alone it was hardly better than predicting no change. Barriers for electrons failed the same check (1.6 eV off, no better than no change), and oxynitrides, the interface's own dipole and the other properties are unchecked.", "properties": {"barrier for holes": {"bar": "missed, with an error in a change of 0.63 eV, where 0.5 was allowed and predicting no change gives 1.03", "least_change_taken_as_resolved": "0.65 eV"}}, "failed": {"barrier for electrons": "an error in a change of 1.63 eV, against a bar of 0.50 and 1.60 for predicting no change"}}, "known_limit": "Against 12 measured cases on GaN and SiC, ten of this method's conduction edges were within about 0.8 eV, as often high as low. MgO's was about 3 eV too low, and that of an oxide of Al and Ti 1.5 eV too high. So a change in the barrier for electrons between insulators was no better than predicting none.", "caveats": ["By our own rule, a cell is partly crystallised if its cations' strongest Bragg peak is over half a perfect crystal's. Glassy ones have 0.15 to 0.4 of it, and some lie between.", "The hybrid's gaps of these glasses can miss those of real films by about 2 eV either way. Silica's is 9.9 eV against a measured 8.9 (Afanas'ev and Stesmans, 2000), and MgO's barriers on GaN are 2.3 eV for holes and 0.1 for electrons, against a measured 1.2 and 2.8 (Supardan and colleagues, 2019)."], "quench_ps": 13.8, "partly_crystallised": false, "density_g_cm3": 6.721, "optical_permittivity_zz": 5.038, "gap_ev": {"r2scan": 2.632, "hse06": 3.389, "dielectric_dependent_pbe0": 3.743, "dielectric_dependent_pbe0_with_vibrations": 3.534}, "cations": {"Hf": {"anions_around": 5.5, "median_bond_angstrom": 2.12}, "La": {"anions_around": 5.906, "median_bond_angstrom": 2.472}}, "largest_force_left_ev_angstrom": 0.044, "structure_from_learned_potential": {"lattice_angstrom": [[11.82, 0.0, 0.0], [0.0, 11.82, 0.0], [0.0, 0.0, 11.82]], "sites_fractional": [["Hf", 0.2077, 0.1047, 0.2638], ["O", 0.0554, 0.0479, 0.9505], ["N", 0.1172, 0.4494, 0.0424], ["La", 0.0604, 0.2027, 0.8213], ["La", 0.9551, 0.0432, 0.5613], ["La", 0.9697, 0.8571, 0.9403], ["La", 0.7198, 0.3493, 0.132], ["La", 0.2562, 0.1925, 0.5419], ["O", 0.6175, 0.519, 0.1415], ["N", 0.3089, 0.8633, 0.8118], ["N", 0.4193, 0.219, 0.6617], ["La", 0.9076, 0.5434, 0.2952], ["N", 0.9206, 0.2626, 0.9815], ["La", 0.433, 0.7682, 0.5843], ["N", 0.3432, 0.9813, 0.5404], ["La", 0.6589, 0.5308, 0.7453], ["La", 0.248, 0.9641, 0.9946], ["O", 0.0668, 0.2294, 0.6226], ["Hf", 0.446, 0.0006, 0.3942], ["La", 0.1722, 0.652, 0.0812], ["O", 0.232, 0.7445, 0.5289], ["O", 0.072, 0.6557, 0.2793], ["La", 0.7326, 0.1563, 0.3346], ["O", 0.7802, 0.1394, 0.1451], ["La", 0.4268, 0.7738, 0.2336], ["Hf", 0.2047, 0.9159, 0.4539], ["O", 0.8052, 0.9601, 0.3007], ["O", 0.822, 0.0089, 0.9676], ["La", 0.4592, 0.7686, 0.9169], ["Hf", 0.9312, 0.1127, 0.0636], ["Hf", 0.1834, 0.471, 0.8673], ["O", 0.5845, 0.2649, 0.252], ["La", 0.7355, 0.6509, 0.0382], ["O", 0.273, 0.3865, 0.4769], ["Hf", 0.9293, 0.6179, 0.8071], ["La", 0.5818, 0.564, 0.4087], ["O", 0.8524, 0.3434, 0.296], ["La", 0.3959, 0.4462, 0.6292], ["O", 0.0305, 0.0706, 0.1982], ["N", 0.5332, 0.5974, 0.5935], ["La", 0.6981, 0.8639, 0.4267], ["O", 0.0961, 0.8416, 0.0838], ["O", 0.4348, 0.0494, 0.9342], ["O", 0.8567, 0.8096, 0.1097], ["O", 0.5415, 0.9981, 0.2352], ["La", 0.9219, 0.3827, 0.6289], ["La", 0.7043, 0.9412, 0.1215], ["O", 0.4952, 0.4243, 0.7993], ["O", 0.6323, 0.0929, 0.746], ["N", 0.2708, 0.1314, 0.102], ["O", 0.5841, 0.7912, 0.0816], ["O", 0.8535, 0.5689, 0.6552], ["La", 0.4225, 0.2449, 0.8574], ["N", 0.172, 0.2828, 0.2564], ["La", 0.4762, 0.1509, 0.1173], ["La", 0.6053, 0.2247, 0.5864], ["O", 0.0297, 0.8621, 0.4523], ["N", 0.2309, 0.3046, 0.8889], ["O", 0.8188, 0.7467, 0.8617], ["O", 0.5349, 0.3825, 0.4739], ["N", 0.0141, 0.4344, 0.8081], ["O", 0.8668, 0.5064, 0.112], ["O", 0.5875, 0.6182, 0.9066], ["O", 0.9965, 0.7559, 0.7081], ["O", 0.0075, 0.4752, 0.4577], ["La", 0.0206, 0.2799, 0.3788], ["N", 0.0667, 0.6557, 0.9074], ["La", 0.9939, 0.8721, 0.2503], ["Hf", 0.216, 0.3028, 0.0869], ["La", 0.7391, 0.2089, 0.8632], ["N", 0.5078, 0.8256, 0.4134], ["La", 0.398, 0.3572, 0.3195], ["O", 0.8537, 0.1904, 0.488], ["O", 0.3636, 0.1539, 0.3505], ["O", 0.8969, 0.0722, 0.7433], ["La", 0.4352, 0.0044, 0.7312], ["O", 0.8139, 0.8788, 0.5829], ["O", 0.5593, 0.8479, 0.7366], ["La", 0.4797, 0.4772, 0.0001], ["O", 0.3737, 0.3508, 0.1161], ["O", 0.3304, 0.7916, 0.0653], ["N", 0.594, 0.278, 0.9837], ["La", 0.7446, 0.9215, 0.7597], ["N", 0.2848, 0.9298, 0.3043], ["N", 0.1281, 0.0771, 0.4311], ["Hf", 0.9567, 0.4323, 0.9819], ["O", 0.7792, 0.6722, 0.3929], ["N", 0.3865, 0.5821, 0.3278], ["La", 0.9318, 0.7137, 0.5344], ["O", 0.3113, 0.5786, 0.9419], ["O", 0.7374, 0.3357, 0.702], ["La", 0.2059, 0.5768, 0.4155], ["O", 0.5991, 0.0601, 0.464], ["O", 0.2381, 0.5358, 0.7117], ["La", 0.1891, 0.7266, 0.7422], ["O", 0.8162, 0.5193, 0.8978]]}, "structure_after_r2scan": {"lattice_angstrom": [[11.518, 0.164, 0.166], [0.164, 11.573, 0.238], [0.166, 0.238, 12.495]], "sites_fractional": [["Hf", 0.2052, 0.1142, 0.2654], ["O", 0.0641, 0.0887, 0.9538], ["N", 0.1179, 0.4562, 0.0332], ["La", 0.1343, 0.2103, 0.8178], ["La", 0.9521, 0.0361, 0.5675], ["La", 0.9883, 0.9138, 0.883], ["La", 0.7315, 0.3506, 0.1273], ["La", 0.2528, 0.1897, 0.5271], ["O", 0.6109, 0.5172, 0.1046], ["N", 0.2043, 0.9197, 0.8151], ["N", 0.3935, 0.2049, 0.6697], ["La", 0.9014, 0.5693, 0.2706], ["N", 0.896, 0.2798, 0.9996], ["La", 0.4297, 0.7481, 0.5625], ["N", 0.3373, 0.9653, 0.5316], ["La", 0.6626, 0.5223, 0.7456], ["La", 0.2343, 0.9752, 0.021], ["O", 0.0704, 0.2114, 0.6339], ["Hf", 0.4522, 0.9956, 0.3972], ["La", 0.1565, 0.6627, 0.0618], ["O", 0.2165, 0.7349, 0.5251], ["O", 0.0804, 0.6605, 0.2598], ["La", 0.7257, 0.1603, 0.343], ["O", 0.7921, 0.1454, 0.1669], ["La", 0.4291, 0.7669, 0.2375], ["Hf", 0.1965, 0.9108, 0.4452], ["O", 0.8178, 0.9695, 0.3048], ["O", 0.8412, 0.0191, 0.9953], ["La", 0.452, 0.7806, 0.93], ["Hf", 0.9398, 0.1273, 0.0734], ["Hf", 0.1965, 0.4813, 0.8678], ["O", 0.582, 0.275, 0.2512], ["La", 0.7282, 0.6561, 0.029], ["O", 0.2696, 0.3888, 0.4766], ["Hf", 0.9196, 0.6532, 0.8033], ["La", 0.6052, 0.5394, 0.4264], ["O", 0.8386, 0.3653, 0.3015], ["La", 0.3943, 0.4282, 0.6338], ["O", 0.0558, 0.0598, 0.1855], ["N", 0.5474, 0.5777, 0.5923], ["La", 0.7147, 0.8498, 0.4145], ["O", 0.0634, 0.8469, 0.0578], ["O", 0.4177, 0.0004, 0.9241], ["O", 0.8224, 0.7631, 0.1852], ["O", 0.5596, 0.0025, 0.2498], ["La", 0.944, 0.3808, 0.6469], ["La", 0.7175, 0.9373, 0.1367], ["O", 0.5143, 0.3984, 0.7855], ["O", 0.6193, 0.092, 0.7625], ["N", 0.2857, 0.1429, 0.1125], ["O", 0.5799, 0.804, 0.0754], ["O", 0.8653, 0.5744, 0.6685], ["La", 0.454, 0.2066, 0.8639], ["N", 0.1583, 0.2902, 0.2542], ["La", 0.4864, 0.1571, 0.1353], ["La", 0.6063, 0.21, 0.6023], ["O", 0.0202, 0.8547, 0.4372], ["N", 0.276, 0.3226, 0.9095], ["O", 0.8179, 0.7807, 0.8642], ["O", 0.5411, 0.3546, 0.4801], ["N", 0.0423, 0.3952, 0.8126], ["O", 0.8683, 0.5145, 0.0983], ["O", 0.582, 0.6267, 0.8948], ["O", 0.996, 0.7743, 0.6956], ["O", 0.0078, 0.4921, 0.4595], ["La", 0.0057, 0.2994, 0.3837], ["N", 0.0699, 0.6443, 0.8789], ["La", 0.9981, 0.8696, 0.2438], ["Hf", 0.2248, 0.3183, 0.0926], ["La", 0.764, 0.1925, 0.8627], ["N", 0.5164, 0.8202, 0.4086], ["La", 0.4057, 0.3653, 0.3208], ["O", 0.8504, 0.1849, 0.4912], ["O", 0.3648, 0.1528, 0.3468], ["O", 0.8737, 0.0318, 0.7531], ["La", 0.377, 0.994, 0.7245], ["O", 0.7967, 0.8766, 0.5773], ["O", 0.5049, 0.8346, 0.727], ["La", 0.4781, 0.4656, 0.9786], ["O", 0.3752, 0.376, 0.1305], ["O", 0.3201, 0.7864, 0.0784], ["N", 0.6, 0.2557, 0.9863], ["La", 0.7088, 0.9063, 0.7385], ["N", 0.283, 0.923, 0.305], ["N", 0.1207, 0.0788, 0.4266], ["Hf", 0.9582, 0.4378, 0.9677], ["O", 0.7871, 0.6546, 0.4137], ["N", 0.4024, 0.5828, 0.3451], ["La", 0.9448, 0.6961, 0.5308], ["O", 0.3159, 0.5985, 0.932], ["O", 0.7593, 0.3233, 0.7068], ["La", 0.2053, 0.5777, 0.4068], ["O", 0.5924, 0.0604, 0.4722], ["O", 0.2529, 0.5412, 0.717], ["La", 0.1887, 0.7389, 0.7356], ["O", 0.8236, 0.5322, 0.8877]]}, "run_times": ["r²SCAN and HSE06 on the channel's crystal in our DFT code (8 atoms): 8 s on 16 vCPUs (Intel Xeon).", "melt, quench and vibrations of the glass with PET-MAD, 6 runs (96 atoms): 1,266 to 2,135 s each on 4 vCPUs (AMD EPYC).", "r²SCAN relaxation of the glass in our DFT code, 6 runs (96 atoms): 408 to 1,377 s each on 16 vCPUs (Intel Xeon).", "levels of the glass in our DFT code, once with HSE06 and twice with dielectric-dependent PBE0, 6 runs (96 atoms): 496 to 1,705 s each on 16 vCPUs (Intel Xeon).", "melt and quench of the insulator on the channel with PET-MAD, 10 runs (262 atoms): 794 to 2,759 s each on 16 vCPUs (AMD EPYC, Intel Xeon).", "r²SCAN relaxation of the stack in our DFT code, 10 runs (358 atoms): 247 to 1,007 s each on 16 vCPUs (Intel Xeon)."]}